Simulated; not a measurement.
{"formula": "Sn5(BF4)F9", "space_group": "P2_1/c", "property": "point defect", "of": {"defect": "F vacancy", "site": ["F", "4e", 0.1179, 0.0162, 0.5026]}, "method": {"name": "r²SCAN+rVV10 supercell at one k-point, searched from several starting structures in PBEsol, corrected for its size, and set against HSE06's band edges", "program": "VASP 6.6.1, with our DFT code for the band edges and the permittivity, and pydefect 0.10.1 for the correction", "known_error": "Seven anion vacancies' levels were 0.6 eV from measured ones on average; formation energies were 0.5 eV off for Schottky and Frenkel pairs, nearly all in halides, and a like calculation of neutral oxygen vacancies was 0.8 eV off."}, "notes": ["The remaining notes are on the crystal's structure and ground state.", "The gap of a halide in r²SCAN+rVV10 is typically 25 to 35% too narrow, by our tests."], "caution": "Some of these results are doubtful; see the notes after them.", "structure": {"cell": {"a": 13.453, "b": 7.546, "c": 13.801, "beta": 119.36}, "sites": [["Sn", "4e", 0.0517, 0.109, 0.3423], ["Sn", "4e", 0.1251, 0.5961, 0.5054], ["Sn", "4e", 0.2348, 0.084, 0.6811], ["Sn", "4e", 0.2982, 0.6096, 0.8183], ["Sn", "4e", 0.3791, 0.16, 0.9984], ["B", "4e", 0.4237, 0.6989, 0.1328], ["F", "4e", 0.0132, 0.1396, 0.9541], ["F", "4e", 0.078, 0.0908, 0.6834], ["F", "4e", 0.1179, 0.0162, 0.5026], ["F", "4e", 0.1452, 0.6229, 0.8242], ["F", "4e", 0.1934, 0.0307, 0.1639], ["F", "4e", 0.2017, 0.6952, 0.176], ["F", "4e", 0.2266, 0.1545, 0.0014], ["F", "4e", 0.2713, 0.1677, 0.3666], ["F", "4e", 0.3038, 0.5249, 0.3711], ["F", "4e", 0.3645, 0.6373, 0.6088], ["F", "4e", 0.3555, 0.5749, 0.0509], ["F", "4e", 0.445, 0.6388, 0.2362], ["F", "4e", 0.4741, 0.2244, 0.3688]], "relaxed_in": "r²SCAN+rVV10", "starting_structure": "a calculated one from the Materials Project"}, "values": {"host_band_gap_eV": 4.92, "stable_charges": [1, 0, -1], "further_charges_may_be_stable": true, "transition_levels": [{"charges": "+1/0", "above_valence_band_eV": 3.03, "below_conduction_band_eV": 1.89}, {"charges": "0/-1", "above_valence_band_eV": 3.06, "below_conduction_band_eV": 1.86}], "formation_energy_with_fermi_level_at_valence_band_top_eV": {"+1": -1.69, "0": 1.34, "-1": 4.4}, "formation_energy_with_fermi_level_in_mid_gap_eV": 0.77, "growth_for_these_energies": {"favours_the_defect": "most", "chemical_potentials_from_elements_at_0_K_eV": {"F": -3.67}, "in_equilibrium_with": ["elemental Sn", "solid SnF₂ from our own calculations"]}, "opposite_growth": {"chemical_potentials_from_elements_at_0_K_eV": {"F": -3.38}, "in_equilibrium_with": ["solid SnF₂ from our own calculations", "solid Sn₃F₈ from the Materials Project"], "adds_to_formation_energy_eV": 0.29}, "unpaired_electrons": {"+1": 0, "0": 1, "-1": 0}, "capture_of_a_carrier": {"charge_before": 0, "captures": "hole", "zero_phonon_line_eV": 3.03, "relaxation_energy_eV": 1.8, "mean_phonon_energy_meV": 28, "huang_rhys_factor": null, "classical_barrier_to_nonradiative_capture_eV": 0.21, "emission_peak_if_radiative_eV": 1.23, "emission_width_at_300_K_eV": 0.75}}, "ground_state": {"method": "r²SCAN+rVV10", "program": "our DFT code", "energy_above_hull_meV_per_atom": 0, "magnetic_order": "none"}, "notes_on_the_results": {"notes": ["Charges from +1 to −3 were calculated, in a supercell of 152 atoms whose images lie 13.8 Å apart. There, at one mean-value k-point, away from Γ, VASP relaxed 17 defect structures with PBEsol, and then, with r²SCAN+rVV10, the best at each charge that the defect held. A relaxation stops, often at its first step in the second functional, once it is predicted to gain under 4 meV more in the first or 8 meV in the second, and that gain is counted. One that runs out of steps may have up to 50 meV left. The size correction (after Kumagai and Oba) uses a static permittivity of 10.8 to 17.4 by axis. Of three sites it is on the one that is lowest at a charge of +1, by 0.16 and 0.99 eV in PBEsol. Its other charges were started only there, and on another site its levels may differ. Of the 13 sites that F has, only three were calculated.", "Aligned by the mean electrostatic potential, HSE06's valence-band top lies 0.38 eV below r²SCAN+rVV10's, and its conduction-band bottom 0.36 eV above r²SCAN+rVV10's, whose gap is 4.19 eV with the supercell's settings. These values leave out spin–orbit coupling, which narrows the ground state's gap by 0.03 eV. Unless it is said below, a deep level stays put while those edges move, so its depth changes by that edge's shift.", "At a charge of +1, its 2 nearest Sn (at first 2.06 to 2.24 Å away) move about 0.4 Å outwards. At a charge of 0, with one unpaired electron and 83% of the atoms' spin on two Sn, its 2 nearest Sn (at first 2.06 to 2.24 Å away) move about 0.35 Å inwards. At a charge of −1, one Sn atom nearby moves 1.0 Å towards the site, and then has 3 F at 2.17 to 2.23 Å, while one other Sn atom moves 0.5 Å towards the site. At a charge of −3, one Sn atom nearby moves 1.5 Å towards the site, and then has 3 F at 2.18 to 2.38 Å, while one other Sn atom moves 1.1 Å.", "At a charge of 0 the defect can capture a hole from the valence-band top, which frees 3.03 eV. The atoms then move, by 17.0 amu^½ Å in mass-weighted distance, and give 1.80 eV to phonons, so the emission peaks at 1.23 eV. Of that relaxation, 0.44 eV is the correction for the cell's size, mostly for the ions' polarisation beyond it. The motion and its forces are only those within the cell. By the forces that set off that motion, the phonons' mean energy is 28 meV, and so the Huang–Rhys factor is 65. That makes the band 0.53 eV wide at half its height in the cold, and 0.75 eV at 300 K. The two states' parabolas cross 0.21 eV up, which is the classical barrier to capture without light. Any error in HSE06's gap passes into these energies. Stiff modes rule the phonons' mean energy, and far softer ones the atoms' motion, so that Huang–Rhys factor can't be trusted. The hole is taken from its band's edge, though by this method it first traps itself in this crystal, by 1.37 eV, which would lower the zero-phonon line by as much. In our tests in GaN, this method's emission peaks were 0.15 to 0.9 eV too low.", "At a charge of −3 the defect has more electrons than its kind usually holds. The extra electrons may be trapped on the host's atoms beside it, and no run shows whether they would be lower if trapped far away.", "At a charge of −3, but for the move of the conduction-band bottom to HSE06's, electrons are bound hardly more deeply than in the perfect crystal, if at all, and may lie on the host. So that charge isn't counted. Whether a charge more negative than −1 is stable isn't known, since that turns on an energy that this method can't give.", "These numbers aren't settled, and are only for information. With the Fermi level at the valence-band top, the formation energy came out at 8.50 eV at a charge of −2 and 12.02 eV at −3. Counted from the valence-band top, the runs put the level (−1/−3) at 3.81 eV.", "F₂ is taken as no richer than at 1000 K and 1 bar, and all else is at 0 K. With the Fermi level less than 1.69 eV above the valence-band top, or less than 0.52 eV below the conduction-band bottom, its energy is below zero, so it would form until it had pushed the Fermi level back.", "The charge 0 is stable by only 0.02 eV, which is within this method's error, so it may not be stable at all. Only the nearest neighbours are listed, so longer bonds may be left out. HSE06 often makes so wide a gap too narrow, by a few tenths of an eV or, in the widest, by over 2 eV, so levels may lie further from one edge or both than is given, and one just inside the true gap may be missed. The edges' error also passes into the formation energies of charged states, and of those with a shallow or localised carrier.", "The remaining notes are on the crystal's structure and ground state.", "The crystal's relaxation moved far from the starting structure."]}, "run_times": {"this_property": ["Our DFT code, r²SCAN single point, 2 runs (76 atoms): 9 s (9 k-points) and 35 s (45 k-points) on 16 vCPUs (AMD EPYC).", "Our DFT code, r²SCAN single point with band energies, 4 runs (76 atoms): from 26 s (24 k-points, bands at 4 k-points) to 70 s (9 k-points, bands at 52 k-points) on 16 vCPUs (AMD EPYC), summing to 3.1 min.", "Our DFT code, HSE06 single point with band energies (76 atoms, 9 k-points, bands at 3 k-points): 11 min on 32 vCPUs (AMD EPYC).", "Our DFT code, r²SCAN DFPT Γ-point phonons, permittivity and Born charges with their ground state (76 atoms, 9 k-points, further k-points of its own for the field's response): 6.0 min on 16 vCPUs (AMD EPYC).", "pydefect, finite-size charge corrections, 20 runs: 2 to 4 s each on 4 vCPUs, summing to 52 s.", "Its runs, timed or not, include those on the perfect crystal, and any on an element, but not those behind its hull of competing phases."]}}